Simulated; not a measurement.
{"formula": "ZnTiAs2O6", "space_group": "Cm", "property": "Pockels effect", "method": {"name": "r²SCAN perturbation theory for χ⁽²⁾, the Raman tensors, the Born charges and the vibrations at Γ, in a clamped cell at 0 K and at low optical frequency", "program": "The DFT code, with our own scripts for combining those by Veithen, Gonze and Ghosez's formula", "known_error": "In our tests on ten bulk crystals with gaps over 1.5 eV in r²SCAN, a main entry was typically 16% from the measured one and 0.6 to 1.3 times it, but three or four times off against films of AlN and GaN, and other entries were rougher."}, "notes": ["r is in Voigt's notation, with x along a, y along b and z normal to both. Symmetry gives the entries that aren't listed, and all change sign in the inverted crystal.", "Each largest value is over all polarisations of the light and directions of the field. The field's sense, which isn't given, is the one that makes r positive, and its parts' signs follow that.", "A field E changes the refractive index n by −n³rE/2.", "The electrons' and the ions' parts are given for the six largest entries only.", "r²SCAN can make the gap of an oxide of Zn far too narrow and the electrons' response too large, as in our tests it made ZnO's d₃₃ three times what Zu et al. (arXiv:2304.14532) measured.", "The remaining notes are on the crystal's structure and ground state.", "In a wide-gap oxide of Ti, V, Nb, Ta, Mo or W, the gap in r²SCAN is typically 0 to 15% below the measured edge of absorption, by our tests."], "values": {"largest_r_pm_per_V": 7.62, "largest_n3r_pm_per_V": 55.3, "largest_n3r_over_the_permittivity_along_the_field_pm_per_V": 7.24, "of_the_largest_r": {"light_polarised": "at θ = 1° from z and φ = 180° from x", "field": "at θ = 1° from z and φ = 180° from x", "electrons_part_pm_per_V": 2.68, "ions_part_pm_per_V": 4.94, "clamped_permittivity_along_the_field": 7.67, "vibrations_that_give_most": [{"frequency_cm-1": 506, "part_pm_per_V": 1.35, "kinetic_energy": "73% on O, 16% on As and 11% on Ti"}, {"frequency_cm-1": 514, "part_pm_per_V": 1.28, "kinetic_energy": "81% on O and 10% on Ti"}, {"frequency_cm-1": 189, "part_pm_per_V": 0.64, "kinetic_energy": "63% on As, 14% on O and 13% on Ti"}]}, "r_pm_per_V": {"r33": -7.62, "r11": 4.17, "r62": -2.17, "r21": -1.01, "r51": -0.98, "r13": 0.29, "r23": -0.2, "r31": 0.13, "r42": 0.07, "r53": 0.07}, "electrons_parts_pm_per_V": {"r33": -2.68, "r11": 1.0, "r62": -1.16, "r21": -1.09, "r51": -0.38, "r13": -0.3}, "ions_parts_pm_per_V": {"r33": -4.94, "r11": 3.18, "r62": -1.01, "r21": 0.08, "r51": -0.6, "r13": 0.6}, "refractive_indices_for_light_polarised": {"at θ = 10° from z and φ = 180° from x": 1.931, "at θ = 80° from z and φ = 0° from x": 2.094, "along b": 2.149}}, "structure": {"cell": {"a": 9.525, "b": 5.705, "c": 6.402, "beta": 128.25}, "sites": [["Zn", "2a", 0, 0, 0], ["Ti", "2a", 0.4969, 0, 0.5647], ["As", "2a", 0.1756, 0, 0.5988], ["As", "2a", 0.6842, 0, 0.0921], ["O", "2a", 0.2411, 0, 0.385], ["O", "2a", 0.7604, 0, 0.8926], ["O", "4b", 0.0221, 0.2413, 0.4169], ["O", "4b", 0.0245, 0.2829, 0.8618]], "relaxed_in": "r²SCAN", "starting_structure": "a calculated one from the Alexandria database"}, "ground_state": {"method": "r²SCAN", "program": "dft", "energy_above_hull_meV_per_atom": 76, "magnetic_order": "none"}, "notes_on_the_results": {"notes": ["The electrons' response keeps r²SCAN's own gap, which is about 3.2 eV on its k-mesh, though a mesh can miss the band edges. The cell is clamped, as above its acoustic resonances, so the part that a piezoelectric strain adds is left out.", "The product n³r is largest for about the same light and field as r.", "The ratio of n³r to the clamped permittivity along the field is largest for about the same light and field as r.", "The remaining notes are on the crystal's structure and ground state.", "The crystal's relaxation began in space group P1 with 10 atoms in the primitive cell, and ended within 0.03 Å of the higher symmetry of space group Cm."]}, "run_times": {"this_property": ["r²SCAN DFPT Raman tensors and χ⁽²⁾ with their ground state (10 atoms, 3×3×3 k-mesh, 100-point k-mesh for the density and further k-points of its own for the field's response): 4.0 min on 16 vCPUs (Intel Xeon).", "r²SCAN DFPT Γ-point phonons, permittivity and Born charges with their ground state (10 atoms, 4×4×4 k-mesh, further k-points of its own for the field's response): 38 s on 16 vCPUs (Intel Xeon).", "Together these used 74 vCPU-minutes."]}}